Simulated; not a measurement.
{"formula": "Nd5Co2O12", "space_group": "P1", "property": "band gap", "method": {"name": "HSE06, without phonons or spin–orbit coupling", "program": "our DFT code", "known_error": "In our tests on 44 magnetic insulators of 3d metals, HSE06 missed the measured gap, mostly an edge of absorption, by 0.7 eV on average, and was usually too wide."}, "notes": ["Whether the gap is direct is judged in the zone of the magnetic cell, which is twice as large as the crystal's primitive cell and folds its bands.", "Real 4f levels can lie within the gap, and absorb light below it.", "The remaining notes are on the crystal's structure and ground state.", "Nd is calculated as trivalent, with its 4f electrons held in the core, so their moment and levels are left out. Its PAW file is pslibrary's, regenerated with an added f projector that was set by agreement with VASP.", "r²SCAN+U can choose the wrong magnetic order, or give one to a crystal that really has none.", "With a U, an order of the d orbitals can distort a crystal far more than it really does."], "caution": "The crystal's structure or ground state is in some doubt; see the notes after the results.", "structure": {"cell": {"a": 5.887, "b": 6.93, "c": 7.492, "alpha": 105.44, "beta": 90.06, "gamma": 115.09}, "sites": [["Nd", "1a", 0, 0, 0], ["Nd", "1a", 0, 0.0074, 0.4834], ["Nd", "1a", 0.3074, 0.6187, 0.1481], ["Nd", "1a", 0.6117, 0.2321, 0.8078], ["Nd", "1a", 0.6189, 0.2371, 0.291], ["Co", "1a", 0.0554, 0.6193, 0.646], ["Co", "1a", 0.5413, 0.6195, 0.6451], ["O", "1a", 0.2025, 0.9298, 0.7196], ["O", "1a", 0.2128, 0.9296, 0.2273], ["O", "1a", 0.299, 0.6213, 0.8072], ["O", "1a", 0.3032, 0.6174, 0.4798], ["O", "1a", 0.4039, 0.3128, 0.0675], ["O", "1a", 0.4091, 0.3201, 0.5722], ["O", "1a", 0.7084, 0.9185, 0.7194], ["O", "1a", 0.7097, 0.9247, 0.2238], ["O", "1a", 0.7986, 0.6174, 0.8122], ["O", "1a", 0.8059, 0.6208, 0.482], ["O", "1a", 0.8926, 0.3091, 0.5701], ["O", "1a", 0.9021, 0.3084, 0.0645]], "relaxed_in": "r²SCAN+U (U = 2.3 eV on Co)", "starting_structure": "a calculated one from the Alexandria database"}, "values": {"band_gap_eV": 1.85, "gap_type": "direct", "least_direct_gap_eV": 1.85, "sizes_of_the_largest_moments_within_atomic_spheres_μB": {"Co": 1.77, "O": 0.12}}, "ground_state": {"method": "r²SCAN+U", "program": "our DFT code", "energy_above_hull_meV_per_atom": 59, "band_gap_eV": 0.72, "magnetic_order_without_4f_moments": "antiferromagnetic", "kind_of_order_is_decided_in_this_method": false}, "notes_on_the_results": {"notes": ["The remaining notes are on the crystal's structure and ground state.", "The crystal's structure is within 0.1 Å of space group C2.", "The crystal's relaxation began in space group C2/m with 19 atoms in the primitive cell, and didn't keep that symmetry.", "The magnetic order is undecided, since the lowest states are too close to rank with confidence.", "The gap depends on the order: in r²SCAN+U and on the same k-points, another state, with a net moment of 3.0 μB per formula unit, has a gap that is 0.13 eV narrower."]}, "run_times": {"this_property": ["Our DFT code, HSE06 single point with band energies (38 atoms, 18 k-points, bands at 8 k-points, spin-polarised): 64 min on 32 vCPUs (Intel Xeon)."]}}